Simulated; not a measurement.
{"formula": "FeTiTaO6", "space_group": "P4_2nm", "property": "phonon spectrum", "method": {"name": "harmonic phonons by finite displacements in r²SCAN+U", "program": "The DFT code for the forces and phonopy 4.13 for the interpolation, with our own scripts for the force constants and sums", "known_error": "In our tests of r²SCAN on magnetic insulators, mostly with a U, the highest optical frequency at Γ, without any longitudinal shift, was typically 1% from the measured one and at worst 35% (17 crystals), and the entropy, which lacks the spins' part, up to 22% too low (4)."}, "notes": ["The force constants are from frozen waves at 8 distinct wavevectors, on a superlattice that is at least 9 Å across.", "Its magnetic state has less symmetry than its space group, as has any distortion that comes with it, which can split modes, and where it makes two kinds of one named point, the softer is listed.", "The LO–TO splitting is from Born charges and ε∞ found by perturbation theory with PBEsol+U, on the crystal as relaxed in PBEsol+U, with a U of 3.5 eV on Fe, so the longitudinal modes and the highest frequency are less sure than the rest.", "On a superlattice under 10 Å across the displacements may be off by 5% or more, since it has few of the long waves on which they rest.", "The sums over the modes are given whether or not the crystal survives to each temperature, and leave out anharmonicity, thermal expansion and the spins' part.", "An instability between the calculated wavevectors could be missed, as could a weak one to a uniform strain.", "The Debye temperature is that of a Debye spectrum with the same mean frequency, and can lie far from the usual one, which rests on the sound waves.", "The dispersion's lines are in the reciprocal axes of the conventional cell, and run from Γ up to the wave that doubles the primitive cell. A point with * is interpolated, which is least sure for the lowest branches, and can make a real mode imaginary. At ζ = 0 the longitudinal modes have their shift for that direction. On a superlattice under 10 Å across, a low mode with * can be off by half or more, as one was in our test of HfVGe. The moments make some equivalent directions unlike. Each line is only one of those, and its indices don't say which.", "The values leave out spin–orbit coupling.", "The remaining notes are on the crystal's structure and ground state.", "In our tests on oxides, the gap in r²SCAN with a U missed measured ones by 0.5 eV on average, and was about as often too wide as too narrow.", "r²SCAN+U can choose the wrong magnetic order, or give one to a crystal that really has none."], "structure": {"cell": {"a": 4.654, "c": 9.057}, "sites": [["Fe", "2a", 0, 0, 0], ["Ti", "2a", 0, 0, 0.3319], ["Ta", "2a", 0, 0, 0.6661], ["O", "4c", 0.1928, 0.1928, 0.4977], ["O", "4c", 0.1971, 0.1971, 0.1698], ["O", "4c", 0.2004, 0.2004, 0.8282]], "relaxed_in": "r²SCAN+U (U = 2.5 eV on Fe and 1.4 eV on Ti)", "starting_structure": "a calculated one from the Materials Project"}, "values": {"has_imaginary_modes": false, "highest_frequency_cm-1": 841, "optical_frequencies_at_gamma_cm-1": [40, 40, 117, 131, 131, 142, 189, 189, 218, 225, 226, 226, 230, 256, 256, 260, 281, 281, 290, 308, 308, 322, 322, 348, 352, 362, 386, 397, 397, 404, 404, 418, 429, 438, 438, 487, 487, 492, 498, 498, 524, 537, 563, 563, 612, 626, 683, 686, 703, 808, 841], "frequencies_at_zone_boundary_cm-1": {"M": [35, 35, 70, 70, 97, 97, 127, 127, 176, 176, 222, 222, 245, 245, 269, 269, 283, 283, 284, 284, 296, 296, 320, 320, 324, 324, 336, 336, 340, 340, 370, 370, 384, 384, 443, 443, 449, 449, 456, 456, 476, 476, 490, 490, 526, 526, 571, 571, 692, 692, 761, 761, 809, 809], "Z": [43, 43, 61, 61, 119, 119, 138, 138, 163, 163, 199, 199, 215, 215, 222, 222, 233, 233, 293, 293, 298, 298, 314, 314, 319, 319, 371, 371, 398, 398, 415, 415, 417, 417, 432, 432, 453, 453, 480, 480, 500, 500, 533, 533, 564, 564, 619, 619, 674, 674, 718, 718, 829, 829], "A": [45, 45, 72, 72, 124, 124, 153, 155, 201, 201, 215, 216, 230, 230, 235, 236, 252, 252, 268, 268, 296, 300, 317, 320, 320, 321, 363, 363, 372, 376, 393, 395, 395, 398, 413, 426, 441, 441, 460, 460, 474, 480, 484, 484, 520, 520, 572, 573, 690, 691, 761, 767, 804, 809], "X": [68, 68, 119, 119, 120, 120, 159, 160, 174, 174, 183, 183, 239, 239, 248, 248, 255, 255, 282, 282, 300, 300, 304, 305, 315, 315, 352, 352, 379, 379, 392, 392, 413, 413, 421, 421, 438, 438, 475, 475, 518, 518, 554, 554, 564, 564, 615, 616, 668, 668, 742, 742, 814, 814], "R": [82, 82, 100, 100, 123, 123, 164, 164, 171, 171, 209, 209, 229, 229, 240, 240, 247, 247, 261, 261, 295, 295, 311, 311, 330, 330, 350, 350, 380, 380, 403, 403, 413, 413, 421, 421, 442, 442, 478, 478, 515, 515, 552, 552, 564, 564, 614, 614, 665, 665, 749, 749, 807, 807]}, "dispersion_cm-1": {"(ζ, 0, 0)": {"ζ = 0": [0, 0, 0, 40, 40, 117, 131, 131, 142, 189, 218, 219, 225, 226, 230, 254, 256, 260, 274, 281, 290, 308, 308, 320, 322, 348, 352, 362, 376, 386, 397, 397, 404, 418, 418, 429, 438, 445, 487, 487, 492, 498, 524, 537, 563, 563, 612, 626, 683, 686, 703, 744, 808, 841], "ζ = 1/4*": [55, 63, 74, 95, 105, 111, 136, 142, 167, 189, 199, 210, 213, 231, 233, 246, 260, 270, 274, 285, 292, 305, 307, 311, 323, 329, 351, 355, 374, 396, 397, 403, 406, 410, 415, 419, 440, 442, 470, 482, 515, 519, 525, 528, 573, 582, 611, 614, 676, 686, 707, 757, 802, 833], "ζ = 1/2": [68, 68, 119, 119, 120, 120, 159, 160, 174, 174, 183, 183, 239, 239, 248, 248, 255, 255, 282, 282, 300, 300, 304, 305, 315, 315, 352, 352, 379, 379, 392, 392, 413, 413, 421, 421, 438, 438, 475, 475, 518, 518, 554, 554, 564, 564, 615, 616, 668, 668, 742, 742, 814, 814]}, "(ζ, ζ, 0)": {"ζ = 0": [0, 0, 0, 40, 40, 117, 131, 131, 142, 189, 218, 219, 225, 226, 230, 254, 256, 260, 274, 281, 290, 308, 308, 320, 322, 348, 352, 362, 376, 386, 397, 397, 404, 418, 418, 429, 438, 445, 487, 487, 492, 498, 524, 537, 563, 563, 612, 626, 683, 686, 703, 744, 808, 841], "ζ = 1/4*": [49, 66, 75, 89, 118, 120, 126, 157, 175, 186, 197, 203, 223, 242, 245, 251, 264, 275, 277, 286, 291, 293, 295, 318, 328, 328, 349, 351, 364, 380, 388, 395, 398, 401, 410, 435, 436, 451, 460, 494, 498, 512, 517, 518, 566, 570, 576, 601, 664, 700, 726, 772, 808, 825], "ζ = 1/2": [35, 35, 70, 70, 97, 97, 127, 127, 176, 176, 222, 222, 245, 245, 269, 269, 283, 283, 284, 284, 296, 296, 320, 320, 324, 324, 336, 336, 340, 340, 370, 370, 384, 384, 443, 443, 449, 449, 456, 456, 476, 476, 490, 490, 526, 526, 571, 571, 692, 692, 761, 761, 809, 809]}, "(0, 0, ζ)": {"ζ = 0": [0, 0, 0, 40, 40, 117, 131, 131, 142, 189, 189, 218, 225, 226, 226, 256, 256, 260, 281, 281, 284, 308, 308, 322, 322, 348, 352, 358, 386, 397, 397, 404, 404, 418, 429, 438, 438, 487, 487, 491, 498, 498, 521, 537, 563, 563, 612, 625, 662, 683, 703, 713, 811, 841], "ζ = 1/4*": [34, 34, 47, 47, 77, 126, 126, 136, 147, 188, 193, 193, 218, 218, 236, 247, 247, 260, 260, 286, 286, 311, 311, 320, 320, 333, 360, 367, 398, 398, 399, 410, 410, 426, 429, 436, 436, 478, 484, 484, 499, 499, 527, 536, 564, 564, 614, 623, 667, 678, 712, 715, 817, 838], "ζ = 1/2": [43, 43, 61, 61, 119, 119, 138, 138, 163, 163, 199, 199, 215, 215, 222, 222, 233, 233, 293, 293, 298, 298, 314, 314, 319, 319, 371, 371, 398, 398, 415, 415, 417, 417, 432, 432, 453, 453, 480, 480, 500, 500, 533, 533, 564, 564, 619, 619, 674, 674, 718, 718, 829, 829]}}, "density_of_states": {"bin_width_cm-1": 50, "percent_of_modes": [1, 6, 7, 7, 9, 11, 9, 9, 11, 6, 7, 5, 2, 4, 2, 2, 4]}, "mean_frequency_cm-1": 372, "mean_frequency_by_element_cm-1": {"Fe": 235, "Ti": 287, "Ta": 155, "O": 445}, "debye_temperature_of_the_mean_frequency_K": 713, "widest_gap_cm-1": 34, "branch_groups": [{"branches": 48, "range_cm-1": [0, 626], "kinetic_energy_percent": {"O": 63, "Fe": 12, "Ta": 12, "Ti": 12}}, {"branches": 4, "range_cm-1": [660, 772], "kinetic_energy_percent": {"O": 94}}, {"branches": 2, "range_cm-1": [802, 841], "kinetic_energy_percent": {"O": 97}}], "zero_point_energy_meV_per_atom": 69.1, "vibrational_free_energy_meV_per_atom": {"50 K": 69, "100 K": 68, "200 K": 60, "298 K": 45, "600 K": -37, "1000 K": -201}, "vibrational_entropy_J_per_K_mol_atoms": {"50 K": 1.1, "100 K": 4.0, "200 K": 11.4, "298 K": 18.1, "600 K": 33.0, "1000 K": 45.1}, "isochoric_heat_capacity_J_per_K_mol_atoms": {"50 K": 2.3, "100 K": 6.9, "200 K": 14.6, "298 K": 18.8, "600 K": 23.0, "1000 K": 24.2}, "isochoric_specific_heat_at_298_K_J_per_g_K": 0.444, "mean_on_site_force_constant_N_per_m": {"Fe": 220, "Ti": 290, "Ta": 421, "O": 215}, "rms_displacement_along_one_axis_at_298_K_Å": {"Fe": 0.067, "Ti": 0.079, "Ta": 0.069, "O": 0.071}, "rms_displacement_along_one_axis_at_0_K_Å": {"Fe": 0.04, "Ti": 0.042, "Ta": 0.03, "O": 0.053}, "rms_displacement_by_axis_at_298_K_Å": {"Fe": {"c": 0.059, "perpendicular to c": 0.071}, "Ti": {"c": 0.067, "perpendicular to c": 0.084}, "Ta": {"c": 0.061, "perpendicular to c": 0.073}, "O": {"c": 0.066, "perpendicular to c": 0.074}}}, "ground_state": {"method": "r²SCAN+U", "program": "dft", "energy_above_hull_meV_per_atom": 14, "magnetic_order": "antiferromagnetic"}, "notes_on_the_results": {"notes": ["The optical frequencies at Γ are without the shift of the longitudinal modes, which takes none above the highest.", "The zone's boundary is listed only where a wave doubles the cell. The softest mode there has 76% of its kinetic energy on Ta and 22% on Ti, and moves the atoms mostly perpendicular to c.", "The forces are those of its calculated antiferromagnetic order at 0 K."]}, "run_times": {"this_property": ["r²SCAN+U single point, 245 runs (spin-polarised): from 32 s (36 atoms, 64 k-points) to 2.8 min (72 atoms, 32 k-points) on 16 vCPUs (AMD EPYC), summing to 6.6 h.", "PBEsol+U single point, 2 runs (36 atoms, spin-polarised): 58 s (24 k-points) and 2.8 min (96 k-points) on 4 vCPUs (Intel Xeon).", "PBEsol+U relaxation (36 atoms, 24 k-points, spin-polarised, 5 steps): 62 s on 4 vCPUs (Intel Xeon Platinum 8375C).", "PBEsol+U single point with band energies, 3 runs (36 atoms, 96 k-points, spin-polarised): from 68 s (bands at 15 k-points) to 5.9 min (bands at 66 k-points) on 4 vCPUs, summing to 8.5 min.", "PBEsol+U DFPT permittivity and Born charges with their ground state (36 atoms, 54 k-points, 128-point k-mesh for the field's response in a reduced basis, spin-polarised): 4.0 min on one H100 GPU.", "phonopy, phonon spectrum and thermal properties from given force constants (18 atoms): 5 s on 4 vCPUs (AMD EPYC).", "phonopy, phonon density of states from given force constants (18 atoms): 3 s on 4 vCPUs (AMD EPYC).", "phonopy, phonon dispersion from given force constants (18 atoms): 1 s on 4 vCPUs (AMD EPYC).", "Together these used 106 vCPU-hours and 4.0 min of an H100."]}}